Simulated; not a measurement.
{"formula": "Li3BaSb2", "space_group": "C2/m", "property": "orbital make-up of the electronic states", "method": {"name": "r²SCAN+rVV10, with Löwdin's projections of the states", "program": "our DFT code", "known_error": "In our tests on 61 crystals, our DFT code and VASP agreed within 0.05 eV on a centre and 1 point on a share nine times in ten, but another choice of orbitals often changes a share by 10 to 60% of itself, and typically moves a centre by 0.1 eV, or by 0.3 for an early metal's d and 0.7 for a metal's p."}, "notes": ["Our DFT code projects the states on free atoms' orbitals, made orthogonal by Löwdin's method, and our own script averages over energy, so counts and shares are approximate.", "A shell's centre is the mean energy of the middle 80% of its filled states, over all its element's atoms, and its marks are the means around their 10% and 90% points. Its count includes its share of the bonds, so a formally empty shell has one too.", "Energies are from the valence-band top, and states are counted down to −17 eV. A shell may have gaps between its marks, so its centre is a mean and needn't be a level. Weight in a distant band can pull a mark far out, and the centre too.", "The shares of the highest filled and the lowest empty state are means over any states that are degenerate with them. Those within 0.3 eV can differ, since a flatter band nearby can outweigh that state.", "The rest of the states lies in shells that aren't named, such as most elements' outer s, or in no orbital, as between the atoms. Most metals' empty p shells aren't projected on, so their neighbours' counts and shares take in part of that weight.", "The empty d shell of Ba is projected on for the shares, and not for the counts.", "The d shell of Ba is wide enough to take in part of the neighbours' states, so its weight in the filled states can be too high.", "These states are calculated without spin–orbit coupling, which would split Ba 5p and Sb 5p."], "caution": "The crystal's structure or ground state is in some doubt; see the notes after the results.", "values": {"filled_shells": {"Ba 5p": {"electrons_per_atom": 6.0, "centre_eV": -13.71, "lower_mark_eV": -13.8, "upper_mark_eV": -13.5}, "Sb 5s": {"electrons_per_atom": 1.7, "centre_eV": -8.67, "lower_mark_eV": -10.0, "upper_mark_eV": -7.2}, "Sb 5p": {"electrons_per_atom": 4.6, "centre_eV": -1.83, "lower_mark_eV": -3.2, "upper_mark_eV": -0.8}}, "shares_within_0.3_eV_of_the_valence_band_top_percent": {"Sb 5p": 87, "Ba 5d": 9, "the rest": 4}, "shares_within_0.3_eV_of_the_conduction_band_bottom_percent": {"Sb 5p": 46, "Ba 5d": 21, "Sb 5s": 5, "the rest": 29}, "shares_of_the_highest_filled_state_percent": {"Sb 5p": 92, "Ba 5d": 4, "the rest": 4}, "shares_of_the_lowest_empty_state_percent": {"Sb 5p": 45, "Ba 5d": 20, "Sb 5s": 4, "the rest": 31}}, "structure": {"cell": {"a": 16.964, "b": 4.766, "c": 8.394, "beta": 114.83}, "sites": [["Li", "4i", 0.0267, 0, 0.3551], ["Li", "4i", 0.3134, 0, 0.5418], ["Li", "4i", 0.3934, 0, 0.3054], ["Ba", "4i", 0.1496, 0, 0.0809], ["Sb", "4i", 0.1806, 0, 0.6693], ["Sb", "4i", 0.4799, 0, 0.8181]], "relaxed_in": "r²SCAN+rVV10", "starting_structure": "a calculated one from the Alexandria database"}, "ground_state": {"method": "r²SCAN+rVV10", "program": "our DFT code", "energy_above_hull_meV_per_atom": 18, "magnetic_order": "none"}, "notes_on_the_results": {"notes": ["The highest energy at which Ba 5p holds most of the states is −13.56 eV, and the next band begins 3.40 eV above that.", "The remaining notes are on the crystal's structure and ground state.", "In r²SCAN+rVV10, a gap as narrow as this crystal's is often half the real one, or less."]}, "run_times": {"this_property": ["Our DFT code, r²SCAN+rVV10 single point with density of states, 2 runs (12 atoms, 196 k-points, 1,152-point k-mesh for the density of states): 35 s to 1.7 min each on 16 vCPUs.", "Of these, the runs added for the analysis of the shells (methods run: r²SCAN+rVV10) used 27 vCPU-minutes.", "Of these, the runs added for the analysis of the band edges (methods run: r²SCAN+rVV10) used 9.3 vCPU-minutes.", "A calculation may also rest on runs that weren't added for it."]}}